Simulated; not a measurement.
{"formula": "Lu2WO6", "space_group": "P2/c", "property": "point defect", "of": {"defect": "interstitial H"}, "method": {"name": "DD-RSH-CAM supercell at one k-point, with the atoms held where r²SCAN left them after a search in PBEsol, and corrected for its size", "program": "VASP 6.6.1, with our DFT code for the band gap and the permittivities, and pydefect 0.10.1 for the correction"}, "notes": ["Charges from +1 to −1 were calculated, in a supercell of 72 atoms whose images lie 9.2 Å apart. There, at one mean-value k-point, away from Γ, VASP relaxed eleven defect structures with PBEsol, and then, with r²SCAN, the best at each charge that the defect held. A relaxation stops, often at its first step in the second functional, once it is predicted to gain under 4 meV more in the first or 8 meV in the second, and that gain is counted. One that runs out of steps may have up to 50 meV left. The size correction (after Kumagai and Oba) uses a static permittivity of 16 to 29 by axis.", "Only its likeliest places were calculated, so a lower one may have been missed. Only the nearest neighbours are listed, so longer bonds may be left out.", "The remaining notes are on the crystal's structure and ground state.", "In a wide-gap oxide of Ti, V, Nb, Ta, Mo or W, the gap in r²SCAN is typically 0 to 15% below the measured edge of absorption, by our tests.", "With spin–orbit coupling a gap in r²SCAN is usually too narrow, so it needn't be nearer the real one than the gap without."], "caution": "Some of these results are doubtful; see the notes after them.", "structure": {"cell": {"a": 7.536, "b": 5.258, "c": 11.195, "beta": 104.74}, "sites": [["Lu", "2e", 0, 0.1833, 0.25], ["Lu", "2f", 0.5, 0.2395, 0.25], ["Lu", "4g", 0.2963, 0.3167, 0.9213], ["W", "4g", 0.2213, 0.2438, 0.6132], ["O", "4g", 0.012, 0.142, 0.8863], ["O", "4g", 0.1326, 0.3466, 0.4499], ["O", "4g", 0.2105, 0.4827, 0.2291], ["O", "4g", 0.2894, 0.036, 0.7744], ["O", "4g", 0.3476, 0.0332, 0.0696], ["O", "4g", 0.4396, 0.4588, 0.604]], "relaxed_in": "r²SCAN", "starting_structure": "a measured one from the Crystallography Open Database"}, "values": {"host_band_gap_eV": 5.84, "stable_charges": [1, 0, -1], "transition_levels": [{"charges": "+1/0", "above_valence_band_eV": 4.32, "below_conduction_band_eV": 1.52}, {"charges": "0/-1", "above_valence_band_eV": 5.41, "below_conduction_band_eV": 0.43}]}, "ground_state": {"method": "r²SCAN", "program": "our DFT code", "energy_above_hull_meV_per_atom": 0, "magnetic_order": "none"}, "notes_on_the_results": {"notes": ["VASP then ran DD-RSH-CAM on four of the defect's structures and on the perfect cell, with the atoms held. Those are the states that were stable in r²SCAN or might become so, and the hybrid hasn't tested any other charge. The valence-band top is the perfect cell's highest level, moved by r²SCAN's step from its k-point to the true top, and the gap of 5.8 eV is DD-RSH-CAM's by our DFT code. These values leave out spin–orbit coupling, which narrows the ground state's gap by 0.16 eV. DD-RSH-CAM's share of exact exchange falls from 100% at short range to 22% at long range, which is the inverse of the crystal's electronic permittivity, and is half way between at 0.3 Å. Where a band edge is made of d levels whose shell isn't full, DD-RSH-CAM's gap can be far too wide: by 1 to 3 eV in the monoxides from MnO to NiO (Liu et al., 2020, J. Phys.: Condens. Matter 32, 015502). In our tests it is 0.7 eV too wide in TiO₂, whose shell is empty, and in LiCoO₂, whose cobalt has no moment, it is 6.5 eV where HSE06 gives 4.2.", "As the Fermi level rises through the gap, the defect's charge goes from +1 to 0, then −1. (+1/0) lies 4.32 eV above the valence-band top and 1.52 eV below the conduction-band bottom. (0/−1) lies 5.41 eV above the valence-band top and 0.43 eV below the conduction-band bottom.", "Counting from the valence-band top, the study from r²SCAN's energies, in HSE06's gap of 4.7 eV, has (+1/0) at 3.65 eV; (0/−1) unsettled at 4.32 eV. That puts (+1/0) 1.07 eV below HSE06's conduction-band bottom. That study's energy at a charge of 0 isn't plain r²SCAN's, whose self-interaction tends to spread a carrier. The trapped electron's energy is taken from its orbital, as calculated in the same structure without that carrier.", "At a charge of +1, it has 1 O at 1.00 Å. At a charge of 0, with one unpaired electron and 86% of the atoms' spin on one W, it has 1 O at 0.98 Å. At a charge of −1, it has 1 W at 1.70 Å and 2 O at 2.03 Å.", "With self-interaction taken out, the study in r²SCAN traps an electron 1.07 eV from the conduction-band bottom, at a charge of 0. Methods can differ by half an eV or more on such a carrier, even on one structure.", "In the study in r²SCAN, the last electron at a charge of −1 is bound hardly more deeply, if at all, than one that traps itself in the perfect crystal, which gains 0.65 eV with its self-interaction avoided. So it may belong or pass to the host, and that charge may not be stable.", "The remaining notes are on the crystal's structure and ground state.", "Learned potentials relaxed some other structures of this formula and put them higher, and DFT didn't calculate them, so one may still be lower.", "The ground state's band edges weren't searched for again with spin–orbit coupling, so its gap with that may be too wide."], "on_the_method": {"known_error": "This sort of defect wasn't checked systematically, but donors' levels deeper than 0.1 eV were 0.4 eV from measured ones on average, and anion vacancies' 0.2 eV."}}, "run_times": {"this_property": ["Our DFT code, r²SCAN DFPT permittivity and Born charges with their ground state (36 atoms, 24 k-points, further k-points of its own for the field's response): 97 s on 4 vCPUs (AMD EPYC 9R45).", "Our DFT code, RPA@r²SCAN dielectric matrix at one q-point with its ground state (36 atoms, 2 k-points, 1,790 empty bands, 150 eV screening cutoff): 3.6 min on 16 vCPUs (Intel Xeon).", "Our DFT code, DD-RSH-CAM single point (36 atoms, 12 k-points): 2.6 min on 16 vCPUs (AMD EPYC).", "Our DFT code, DD-RSH-CAM's screened stand-in single point with band energies (36 atoms, 12 k-points, bands at 3 k-points): 4.3 min on 16 vCPUs (AMD EPYC).", "Our DFT code, r²SCAN single point (36 atoms, 24 k-points): 49 s on 4 vCPUs (Intel Xeon Platinum 8488C).", "Our DFT code, HSE06 single point with band energies (36 atoms, 12 k-points, bands at 3 k-points): 3.9 min on 16 vCPUs (AMD EPYC).", "Our DFT code, r²SCAN single point with band energies (36 atoms, 50 k-points, bands at 4 k-points): 32 s on 4 vCPUs (Intel Xeon 6975P-C).", "Our DFT code, r²SCAN DFPT Γ-point phonons, permittivity and Born charges with their ground state (36 atoms, 24 k-points, further k-points of its own for the field's response): 1.8 min on 16 vCPUs (AMD EPYC).", "pydefect, finite-size charge corrections, 20 runs: 2 to 4 s each on 4 vCPUs (AMD EPYC), summing to 58 s.", "Its runs, timed or not, include those on the perfect crystal, and the semilocal search for the defect's structures."]}}